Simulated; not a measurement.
{"formula": "Ca2MnRh4P3", "space_group": "P-4m2", "property": "altermagnetism and spin splitting", "method": {"name": "r²SCAN", "program": "dft", "known_error": "Its classing of a given order agreed with a second analysis for all 137 antiferromagnets in our tests, so it is as sure as the calculated order and structure."}, "notes": ["In the calculated order, spins are opposed in all of the Mn–Mn pairs at 4.04 Å and in none at 5.72 Å. The real crystal's pattern can be another.", "The remaining notes are on the crystal's structure and ground state.", "r²SCAN can give a metal moments that are too large, or that the real one lacks, and can choose the wrong order."], "structure": {"cell": {"a": 4.043, "c": 9.888}, "sites": [["Ca", "2g", 0, 0.5, 0.2501], ["Mn", "1a", 0, 0, 0], ["Rh", "1c", 0.5, 0.5, 0.5], ["Rh", "1d", 0, 0, 0.5], ["Rh", "2g", 0, 0.5, 0.8638], ["P", "1b", 0.5, 0.5, 0], ["P", "2g", 0, 0.5, 0.6335]], "relaxed_in": "r²SCAN", "starting_structure": "a calculated one from the Alexandria database"}, "values": {"is_altermagnet": false, "largest_spin_moment_within_a_sphere_μB": 3.56}, "ground_state": {"method": "r²SCAN", "program": "dft", "energy_above_hull_meV_per_atom": 30, "magnetic_order": "antiferromagnetic"}, "notes_on_the_results": {"notes": ["It isn't an altermagnet, since a translation takes one spin's atoms to the other's, which makes the two spins' bands the same at every k-point. None of the orders that were searched is one."]}}